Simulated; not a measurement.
{"formula": "CaRhSn2", "space_group": "Cmcm", "property": "vacancy", "of": {"defect": "Rh vacancy", "charge": 0}, "method": {"name": "r²SCAN supercell, relaxed in a fixed cell", "program": "dft", "known_error": "In 25 pure metals the vacancy's energy was 0.3 eV from the measured one on average and up to 1.1 eV off; no alloy or metallic compound was checked, and of magnetic compounds only two oxides, whose O vacancies were 0.3 and 0.9 eV too high."}, "notes": ["It is in a supercell of 48 atoms that repeats every 10.9 Å.", "In the compound the chemical potential of Rh is at most its element's, and wherever it is lower, the vacancy costs less by as much.", "The values leave out spin–orbit coupling."], "structure": {"cell": {"a": 4.374, "b": 10.904, "c": 7.451}, "sites": [["Ca", "4c", 0, 0.0665, 0.25], ["Rh", "4c", 0, 0.7905, 0.25], ["Sn", "8f", 0, 0.3545, 0.0476]], "relaxed_in": "r²SCAN", "starting_structure": "a calculated one from the Materials Project"}, "values": {"formation_energy_with_its_atom_put_in_its_element_eV": 1.82, "the_same_with_no_atom_moved_eV": 1.89, "element_as": "fcc Rh (space group Fm-3m)", "change_of_net_moment_muB": 0.0}, "ground_state": {"method": "r²SCAN", "program": "dft", "energy_above_hull_meV_per_atom": 0, "magnetic_order": "none"}, "notes_on_the_results": {"notes": ["Relaxing moves the nearest atoms: 6 Sn by 0.02 Å inwards on average; 1 Ca by 0.09 Å inwards.", "A learned potential (PET-OMat) gave DFT its first guess, and found no other low minimum by pushing the atoms around this vacancy."]}, "run_times": {"this_property": ["The learned potential PET-OMat, relaxations of a supercell with a vacancy (47 atoms, 1 defect position): 27 s on 16 vCPUs (AMD EPYC).", "r²SCAN relaxation in a fixed cell, 2 runs (16 k-points, 4 steps): 50 s (48 atoms) and 55 s (47 atoms) on 16 vCPUs (Intel Xeon).", "r²SCAN single point, 4 runs (47 atoms): from 31 s (16 k-points, spin-polarised) to 3.5 min (144 k-points) on 16 vCPUs (Intel Xeon), summing to 5.6 min.", "r²SCAN single point, 2 runs (8 atoms): 11 s (96 k-points) and 86 s (864 k-points) on 4 vCPUs.", "Together these used 2.2 vCPU-hours.", "Its runs, timed or not, include those on the perfect crystal, but not any shared ones behind its element's energy."]}}